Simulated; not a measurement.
{"film": "amorphous In–Ga oxide (In:Ga = 1:5)", "defect": "one added H", "method": "Plane-wave PAW DFT in VASP 6.6.1, with the potentials In_d, Ga_d_GW, Zn, O and H, at 450 eV, in a periodic amorphous cell of about 72 metal atoms, made self-consistent at the one k-point (¼, ¼, ¼). Each run begins with a rough one in PBEsol, which in a charged cell gives a BRMIX warning, as it starts from neutral atoms. Every run is a single point at a structure that r²SCAN relaxed in our DFT code, in a cell that a learned potential had quenched. A defect's structure is a minimum from a search about one site. It needn't be the lowest there, nor its charge the stable one. The cell has one defect for about 100 O, and a uniform background cancels any charge. Its O are matched to the perfect film's by the least movement, which also names any vacant site, and a distance from the defect is from the nearest of that site and its H. The O K edge is the absorption of X-rays by one O's 1s electron, in the dipole approximation, as the mean of three polarisations. The cell is made self-consistent, without spin, with a whole 1s electron or half of one taken from that O and from the cell, in the meta-GGA r²SCAN or LAK. With that density held, the empty levels are found at four special k-points. A line's energy is its level, plus the cost in total energy of the whole hole in the same functional, plus one constant for each method, which puts crystalline ZnO's highest peak at 537.6 eV, the median of seven published spectra, which span 1.1 eV. Lines are Gaussians, 1 eV wide at half height, and there are no vibrations or excitations of a second electron. Everything is for 528 to 548 eV. The edge is where the cross-section first reaches 0.25 Mb, the mean energy is weighted by it, and a peak is a maximum that stands out by 3% of the highest. An initial-state shift is the depth of r²SCAN's 1s level with no hole, less the mean in the perfect cell. For that, the levels of the half of the atoms that lie furthest from the defect are aligned with the perfect cell's. The O is the hydroxyl's, or at a vacancy the one within 4 Å whose level the vacancy changes most, up or down. It's compared with the O at the same site of the perfect film. A film's spectrum would be the mean over all its O. The initial-state shifts aren't corrected for the charged defect's periodic images or background. In, Ga and Zn count as bonded to O within 2.65, 2.35 and 2.5 Å, and to H within 2.45, 2.2 and 2.25, and H to O within 1.3.", "film's_making": "The film is modelled by 8 cubic, periodic and stoichiometric cells of 180 atoms, with no surface and no hydrogen of their own. A learned potential cooled each from a melt, at 10 K/ps from 1,900 to 700 K, at no pressure. r²SCAN relaxed the cells to zero pressure, though a cube keeps a shear stress of about 1 GPa, and aged them: it put a vacancy (neutral, and +2) or a proton at each O, or a hydride beside each metal atom, relaxed, undid that and relaxed again, and kept any form that was over 0.04 eV lower with no O–O or metal–metal bond. A wider search can still find lower ones. A sputtered or ALD film isn't made so, and its structure may differ.", "known_errors": "At three sites in r²SCAN with a whole hole, a 3×3×3 mesh in place of the four k-points changed the cross-section by 1% on average, and moved the edge and peaks by at most 0.1 eV, though a faint peak can come or go. No larger cell was tried, and no second code has repeated a spectrum.", "lab_check": "Six measured peaks of crystalline β-Ga₂O₃, In₂O₃ and Mg(OH)₂ were compared with our nearest ones. On the scale that we had fixed beforehand, from the highest peaks of ZnO and MgO, r²SCAN's with a whole hole were 1.0 eV off on average, or 30% of the peaks' spacing, which misses our bar of 15%. That matched different peaks of MgO, so after seeing the spectra we set the scale here on ZnO alone. On it the miss is 0.5 eV (15%) with a whole hole in either functional, which is no fresh test. Half a hole does as well on the oxides, but gives no separate first peak in the hydroxide. The heights weren't checked, and we found no measured spectrum of a film like these or of a defect.", "series": "O K edges: added H atoms in amorphous In–Ga oxide (In:Ga = 1:5)", "cell": {"name": "cell 2, site 177", "atoms_with_no_defect": "In12 Ga60 O108", "side_Å": 12.98, "film's_density_g/cm³": 5.5}, "charge": "+1", "hydrogen_is": "a hydroxyl", "atoms_within_4_Å_of_the_defect_or_described_below,_by_their_numbers_in_this_cell,_xyz_in_Å": "H 180: 0.00 0.00 0.00; O 136: 0.47 -0.42 0.76; O 96: -1.47 0.14 -1.00; Ga 13: 0.53 -2.21 0.27; O 114: -0.42 2.09 1.05; Ga 65: 0.66 0.98 2.12; Ga 51: -1.63 1.88 -0.35; O 104: 1.48 0.77 -2.14; Ga 71: -2.27 -1.61 -0.48; O 108: 1.28 -2.49 -1.34; O 85: -1.14 -2.93 0.36; O 164: -2.92 -1.03 1.23; Ga 35: -1.88 -0.16 -2.82; O 177: 2.50 1.07 2.15; O 163: -1.68 -1.94 -2.34; O 127: -1.23 2.59 -2.00; O 139: 1.59 -2.91 1.62; In 10: 2.49 -1.19 -2.52; O 116: 0.35 -0.17 3.73; O 168: -3.32 1.80 0.47; Ga 48: 0.46 1.69 -3.39; Ga 59: 3.05 1.64 -1.77", "about_this_form": ["The film doesn't go back once this defect is undone, so its changes include a lasting rearrangement."], "O": "atom 136", "is": "a hydroxyl's O", "neighbours_(and_how_many_O_each_metal_has)": "Ga at 1.86 Å (4 O), Ga at 1.96 Å (5 O); H at 0.982 Å", "from_the_defect_Å": 0.98, "in_the_perfect_film": "Ga at 1.85 Å (4 O), Ga at 1.92 Å (5 O), Ga at 1.94 Å (4 O)", "moved_from_there_Å": 1.03, "initial-state_shift_in_r²SCAN_eV": 0.64, "of_which_the_change_from_the_perfect_film_eV": 0.43, "absorption_in_the_perfect_film": {"cross-section_in_Mb_at_every_0.5_eV_from_528_eV": {"r²SCAN, whole hole": "0.00 0.00 0.00 0.00 0.00 0.00 0.00 0.01 0.04 0.12 0.28 0.59 1.17 1.57 1.31 0.90 0.76 0.72 0.71 0.72 0.68 0.64 0.65 0.61 0.57 0.59 0.54 0.48 0.50 0.53 0.52 0.50 0.46 0.45 0.49 0.53 0.50 0.45 0.40 0.33 0.29", "r²SCAN, half a hole": "0.00 0.00 0.00 0.00 0.00 0.00 0.00 0.02 0.05 0.11 0.20 0.39 0.80 1.22 1.29 1.11 0.97 0.93 0.91 0.91 0.87 0.82 0.76 0.73 0.76 0.72 0.64 0.63 0.66 0.65 0.63 0.59 0.56 0.59 0.65 0.64 0.60 0.55 0.45 0.38 0.37", "LAK, whole hole": "0.00 0.00 0.00 0.00 0.00 0.00 0.00 0.01 0.05 0.14 0.31 0.64 1.19 1.50 1.25 0.87 0.72 0.69 0.70 0.69 0.63 0.60 0.63 0.58 0.54 0.57 0.53 0.47 0.47 0.50 0.51 0.50 0.46 0.45 0.49 0.53 0.49 0.44 0.38 0.31 0.28"}, "peaks_in_eV_(and_Mb)": {"r²SCAN, whole hole": "534.5 (1.58), 542.6 (0.53), 545.5 (0.53)", "r²SCAN, half a hole": "534.8 (1.31), 545.2 (0.65)", "LAK, whole hole": "534.5 (1.50), 542.9 (0.51), 545.5 (0.53)"}, "edge_eV": {"r²SCAN, whole hole": 532.94, "r²SCAN, half a hole": 533.2, "LAK, whole hole": 532.85}, "mean_energy_eV": {"r²SCAN, whole hole": 539.12, "r²SCAN, half a hole": 539.58, "LAK, whole hole": 539.09}}, "absorption_with_the_defect": {"cross-section_in_Mb_at_every_0.5_eV_from_528_eV": {"r²SCAN, whole hole": "0.00 0.00 0.00 0.00 0.00 0.00 0.00 0.00 0.00 0.00 0.02 0.07 0.19 0.38 0.65 0.82 0.78 0.91 1.19 1.35 1.35 1.21 1.08 0.98 0.89 0.82 0.79 0.78 0.75 0.69 0.59 0.52 0.46 0.40 0.36 0.36 0.36 0.32 0.31 0.35 0.36", "r²SCAN, half a hole": "0.00 0.00 0.00 0.00 0.00 0.00 0.00 0.00 0.00 0.01 0.03 0.08 0.14 0.25 0.46 0.58 0.56 0.58 0.71 0.90 1.08 1.12 1.08 1.07 1.15 1.17 1.12 1.10 1.11 1.09 1.00 0.87 0.70 0.56 0.51 0.51 0.45 0.40 0.41 0.44 0.45", "LAK, whole hole": "0.00 0.00 0.00 0.00 0.00 0.00 0.00 0.00 0.00 0.00 0.01 0.06 0.17 0.36 0.62 0.83 0.80 0.96 1.25 1.35 1.33 1.18 1.01 0.91 0.83 0.78 0.74 0.74 0.74 0.70 0.60 0.52 0.47 0.40 0.35 0.35 0.35 0.32 0.31 0.34 0.36"}, "peaks_in_eV_(and_Mb)": {"r²SCAN, whole hole": "535.5 (0.82), 537.8 (1.37)", "r²SCAN, half a hole": "538.4 (1.12), 540.3 (1.18)", "LAK, whole hole": "537.6 (1.36)"}, "edge_eV": {"r²SCAN, whole hole": 534.17, "r²SCAN, half a hole": 534.49, "LAK, whole hole": 534.23}, "mean_energy_eV": {"r²SCAN, whole hole": 539.85, "r²SCAN, half a hole": 540.76, "LAK, whole hole": 539.85}}, "change_from_the_perfect_film_eV": {"edge": {"r²SCAN, whole hole": 1.24, "r²SCAN, half a hole": 1.29, "LAK, whole hole": 1.38}, "mean energy": {"r²SCAN, whole hole": 0.73, "r²SCAN, half a hole": 1.18, "LAK, whole hole": 0.76}}, "run_times": ["r²SCAN ground state, with core levels and field gradients, in VASP, 2 runs (180 to 181 atoms): 491 to 622 s each on 16 vCPUs (AMD EPYC, Intel Xeon).", "r²SCAN single point with a core hole, and its absorption at that density, in VASP, 2 runs (180 to 181 atoms): 1,465 to 2,014 s each on 16 vCPUs (AMD EPYC, Intel Xeon).", "r²SCAN single point with half a core hole, and its absorption at that density, in VASP, 2 runs (180 to 181 atoms): 2,493 to 2,824 s each on 16 vCPUs (AMD EPYC, Intel Xeon).", "LAK single point with a core hole, and its absorption at that density, in VASP, 2 runs (180 to 181 atoms): 1,590 to 5,666 s each on 16 vCPUs (AMD EPYC, Intel Xeon).", "LAK ground state, with core levels and field gradients, in VASP, 2 runs (180 to 181 atoms): 676 to 851 s each on 16 vCPUs (AMD EPYC)."]}